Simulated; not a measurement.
{"formula": "Hf2Pt3Zn2", "space_group": "C2/m", "property": "plasma frequency and Fermi velocity", "method": {"name": "r²SCAN", "program": "The DFT code and BoltzTraP2 26.3.1", "known_error": "In our tests on 28 metals, its plasma frequencies missed the measured ones by 13% in the median and were mostly too high, most of all in the magnets Fe and FeSn, at 1.7 and 2.6 times the measured."}, "notes": ["BoltzTraP2 interpolated the bands from 1272 irreducible k-points. The sums over the Fermi surface are at 300 K, without spin–orbit coupling. The plasma frequency is Drude's, unscreened. All electrons are taken to have one mean free path λ, which isn't calculated. Correlations that make electrons heavier are left out."], "values": {"plasma_frequency_eV": 3.34, "rms_fermi_velocity_1e5_m_per_s": 4.95, "resistivity_times_mean_free_path_1e-16_ohm_m2": 23.6, "lowest_plasma_frequency_eV": 3.08, "highest_plasma_frequency_eV": 3.67, "resistivity_times_mean_free_path_along_best_axis_1e-16_ohm_m2": 19.4, "resistivity_times_mean_free_path_along_worst_axis_1e-16_ohm_m2": 27.2}, "structure": {"cell": {"a": 7.925, "b": 4.702, "c": 7.403, "beta": 119.82}, "sites": [["Hf", "4i", 0.4195, 0, 0.171], ["Pt", "2a", 0, 0, 0], ["Pt", "4i", 0.2013, 0, 0.7486], ["Zn", "4i", 0.1941, 0, 0.3983]], "relaxed_in": "r²SCAN", "starting_structure": "a calculated one from the Alexandria database"}, "ground_state": {"method": "r²SCAN", "program": "dft", "energy_above_hull_meV_per_atom": 80, "magnetic_order": "none"}, "notes_on_the_results": {"notes": ["The plasma frequency is 3.67 eV at 9° from the normal to the ab plane, 3.24 along b and 3.08 at 9° from a, with a root mean square of 3.34. On their own k-mesh, these sums have 0.30 states per eV and atom at the Fermi level.", "The resistivity times λ is 19.4 × 10⁻¹⁶ Ω m² at 6° from the normal to the ab plane, 25.7 along b and 27.2 at 6° from a, with a harmonic mean of 23.6."]}, "run_times": {"this_property": ["r²SCAN single point with band energies, 5 runs (7 atoms, 360 k-points): from 12 s (bands at 172 k-points) to 27 s (bands at 1,272 k-points) on 16 vCPUs (AMD EPYC), summing to 81 s.", "BoltzTraP2, band interpolation and Boltzmann transport, 3 runs (7 atoms, 4 bands): from 4 s (172 irreducible k-points) to 8 s (1,272 irreducible k-points) on 4 vCPUs (AMD EPYC), summing to 17 s.", "Together these used 23 vCPU-minutes."]}}